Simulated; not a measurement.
{"formula": "CdZnS2", "space_group": "Pmc2_1", "property": "point defect", "of": {"defect": "Li on Zn's site"}, "method": {"name": "HSE06 supercell at one k-point, with the atoms held where r²SCAN left them after a search in PBEsol, and corrected for its size", "program": "VASP 6.6.1, with our DFT code for the band gap and the permittivities, and pydefect 0.10.1 for the correction", "known_error": "Only two deep acceptors' levels were checked, which were 0.06 and 0.13 eV deeper than measured; it binds localised holes less deeply than our study in r²SCAN, by up to 2 eV in the widest gaps."}, "notes": ["Charges from +1 to −1 were calculated, in a supercell of 48 atoms whose images lie 9.5 Å apart. There, at one mean-value k-point, away from Γ, VASP relaxed ten defect structures with PBEsol, and then, with r²SCAN, the best at each charge that the defect held. A relaxation stops, often at its first step in the second functional, once it is predicted to gain under 4 meV more in the first or 8 meV in the second, and that gain is counted. One that runs out of steps may have up to 50 meV left. The size correction (after Kumagai and Oba) uses a static permittivity of 8.6 to 9.1 by axis.", "This Li has no valence electron left to give once the defect's charge is −1, so at +1 the further holes are on the host's atoms. Only the nearest neighbours are listed, so longer bonds may be left out.", "The remaining notes are on the crystal's structure and ground state.", "The gap in r²SCAN is typically 20 to 30% too narrow, by our tests."], "caution": "Some of these results are doubtful; see the notes after them.", "structure": {"cell": {"a": 3.951, "b": 6.937, "c": 6.516}, "sites": [["Cd", "2a", 0, 0.1718, 0], ["Zn", "2b", 0.5, 0.338, 0.4961], ["S", "2a", 0, 0.1803, 0.3903], ["S", "2b", 0.5, 0.3533, 0.8548]], "relaxed_in": "r²SCAN", "starting_structure": "a calculated one from the Alexandria database"}, "values": {"host_band_gap_eV": 2.62, "stable_charges": [1, -1], "further_charges_may_be_stable": true, "transition_levels": [{"charges": "+1/-1", "above_valence_band_eV": 0.2, "below_conduction_band_eV": 2.42}]}, "ground_state": {"method": "r²SCAN", "program": "our DFT code", "energy_above_hull_meV_per_atom": 13, "magnetic_order": "none"}, "notes_on_the_results": {"notes": ["VASP then ran HSE06 on three of the defect's structures and on the perfect cell, with the atoms held. Those are the states that were stable in r²SCAN or might become so, and the hybrid hasn't tested any other charge. The valence-band top is the perfect cell's highest level, moved by r²SCAN's step from its k-point to the true top, and the gap of 2.6 eV is HSE06's by our DFT code.", "As the Fermi level rises through the gap, the defect's charge goes from +1 to −1. (+1/−1) lies 0.20 eV above the valence-band top and 2.42 eV below the conduction-band bottom. It takes more than one electron at once, but there the charge 0 lies 0.09 eV higher by a hydrogen-like estimate, so near that a negative U isn't shown.", "Counting from the valence-band top, the study from r²SCAN's energies, in the same gap, has (+1/0) at 0.04 eV; (0/−1) at 0.13 eV. That study's energy at a charge of 0 isn't plain r²SCAN's, whose self-interaction tends to spread a carrier. The trapped hole's energy is taken from its orbital, as calculated in the same structure without that carrier.", "At a charge of −1, it has 4 S at 2.41 Å, where Zn had 4 S at 2.33 to 2.36 Å. At a charge of +1, it has 4 S at 2.28 to 2.52 Å, where Zn had 4 S at 2.33 to 2.36 Å, and lies 0.7 Å off the site, and one S atom has moved 1.4 Å off its site, and two S have formed a bond of 2.12 Å.", "At a charge of 0, HSE06 leaves a force of 0.7 eV/Å, net of any in the perfect cell, on an atom of a localised state that misses being stable by 0.30 eV, so that state might gain up to some tenths of an eV by relaxing.", "A charge of 0 came out stable in r²SCAN, and here its energy is only an estimate, so the level that skips it may be false.", "HSE06 often makes so wide a gap too narrow, by a few tenths of an eV or, in the widest, by over 2 eV, so levels may lie further from one edge or both than is given, and one just inside the true gap may be missed.", "Another form of this crystal is 5 meV per atom lower, so this one may be unstable to a distortion that this supercell can't hold."]}, "run_times": {"this_property": ["Our DFT code, r²SCAN single point (8 atoms, 54 k-points): 10 s on 4 vCPUs (AMD EPYC).", "Our DFT code, HSE06 single point (8 atoms, 54 k-points): 39 s on 16 vCPUs (AMD EPYC).", "Our DFT code, r²SCAN single point with band energies (8 atoms, 108 k-points, bands at 4 k-points): 12 s on 4 vCPUs (AMD EPYC).", "Our DFT code, r²SCAN DFPT Γ-point phonons, permittivity and Born charges with their ground state (8 atoms, 90 k-points, further k-points of its own for the field's response): 36 s on 16 vCPUs (AMD EPYC).", "pydefect, finite-size charge corrections, 18 runs: 2 to 3 s each on 4 vCPUs (Intel Xeon), summing to 41 s.", "Its runs, timed or not, include those on the perfect crystal, and the semilocal search for the defect's structures."]}}